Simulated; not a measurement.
{"formula": "CaMnTi2N4", "space_group": "Cmcm", "property": "orbital make-up of the electronic states", "method": {"name": "r²SCAN, with Löwdin's projections of the states", "program": "our DFT code", "known_error": "In our tests on 61 crystals, our DFT code and VASP agreed within 0.05 eV on a centre and 1 point on a share nine times in ten, but another choice of orbitals often changes a share by 10 to 60% of itself, and typically moves a centre by 0.1 eV, or by 0.3 for an early metal's d and 0.7 for a metal's p."}, "notes": ["Our DFT code projects the states on free atoms' orbitals, made orthogonal by Löwdin's method, and our own script averages over energy, so counts and shares are approximate.", "A shell's centre is the mean energy of the middle 80% of its filled states, over all its element's atoms, and its marks are the means around their 10% and 90% points. Its count includes its share of the bonds, so a formally empty shell has one too.", "What a shell has below the lowest energy that is counted, as in the 2s bands of N, O and F, is left out, so its count can be short.", "Energies are from the Fermi level, and states are counted down to −12 eV. A shell may have gaps between its marks, so its centre is a mean and needn't be a level. Weight in a distant band can pull a mark far out, and the centre too.", "Densities of states are of both spins, and are converged to about 5%, except beside narrow peaks and in dips. Those at the Fermi level are averaged over about 0.1 eV, so beside a steep edge they take in its tail.", "The rest of the states lies in shells that aren't named, such as most elements' outer s, or in no orbital, as between the atoms. Most metals' empty p shells aren't projected on, so their neighbours' counts and shares take in part of that weight.", "The empty d shell of Ca is projected on for the shares, and not for the counts.", "The d shell of Ca is wide enough to take in part of the neighbours' states, so its weight at the Fermi level can be too high.", "The remaining notes are on the crystal's structure and ground state.", "r²SCAN can give a metal moments that are too large, or that the real one lacks, and can choose the wrong order."], "caution": "The crystal's structure or ground state is in some doubt; see the notes after the results.", "structure": {"cell": {"a": 3.073, "b": 10.545, "c": 10.841}, "sites": [["Ca", "4c", 0, 0.1043, 0.25], ["Mn", "4c", 0, 0.8363, 0.25], ["Ti", "8f", 0, 0.3681, 0.0393], ["N", "4a", 0, 0, 0], ["N", "4c", 0, 0.4331, 0.25], ["N", "8f", 0, 0.263, 0.6067]], "relaxed_in": "r²SCAN", "starting_structure": "a calculated one from the Alexandria database"}, "values": {"filled_shells": {"Mn 3d": {"electrons_per_atom": 5.3, "centre_eV": -3.31, "lower_mark_eV": -6.0, "upper_mark_eV": -0.4}, "Ti 3d": {"electrons_per_atom": 2.3, "centre_eV": -3.72, "lower_mark_eV": -5.8, "upper_mark_eV": -0.6}, "N 2p": {"electrons_per_atom": 4.3, "centre_eV": -4.4, "lower_mark_eV": -6.1, "upper_mark_eV": -2.1}}, "states_at_the_fermi_level_per_eV_per_atom": 0.35, "mean_states_per_eV_per_atom_in_ranges_from_the_fermi_level": {"−1.5 to 0 eV": 0.35, "−0.3 to 0 eV": 0.36, "0 to 0.3 eV": 0.25, "0 to 1.5 eV": 0.36}, "shares_at_the_fermi_level_percent": {"Mn 3d": 35, "Ti 3d": 31, "N 2p": 24, "Ca 3d": 5, "the rest": 5}, "states_at_the_fermi_level_per_eV_per_atom_of_its_element": {"Ca 3d": 0.14, "Mn 3d": 0.99, "Ti 3d": 0.43, "N 2p": 0.17}}, "ground_state": {"method": "r²SCAN", "program": "our DFT code", "energy_above_hull_meV_per_atom": 107, "magnetic_order": "antiferromagnetic"}, "notes_on_the_results": {"notes": ["Within 1.5 eV of the Fermi level the density of states, per eV and atom and averaged over about 0.1 eV, is highest (0.55) at the upper end of that range. Within 1.5 eV of the Fermi level it is lowest (0.21) at +0.30 eV.", "The remaining notes are on the crystal's structure and ground state.", "Without a U, r²SCAN may turn an insulating nitride with moments into a metal: in our tests HSE06 opened a gap of over 0.3 eV in 12 of 40 such metals."]}, "run_times": {"this_property": ["Our DFT code, r²SCAN single point with density of states, 2 runs (32 atoms, 168 k-points, 936-point k-mesh for the density of states, spin-polarised): 5.9 to 7.5 min each on 16 vCPUs (AMD EPYC).", "Of these, the runs added for the analysis of the shells (methods run: r²SCAN) used 95 vCPU-minutes.", "Of these, the runs added for the analysis of the Fermi level (methods run: r²SCAN) used 2.0 vCPU-hours.", "A calculation may also rest on runs that weren't added for it."]}}